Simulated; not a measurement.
{"formula": "HfNbCoSi2", "space_group": "C2/m", "property": "electric field gradients and quadrupole couplings", "method": {"name": "r²SCAN", "program": "dft", "known_error": "In our tests on 74 crystals, none a known magnet or with a U, 83 quadrupole couplings lay typically 10% from the measured ones, but small ones can be far off, and in four salts with nearly degenerate d orbitals Fe's Mössbauer splittings were mostly 1.6 to 3 times too large."}, "notes": ["The gradients are for atoms at rest. Vzz is the tensor's principal value of largest size. A coupling is the size of eQVzz/h, for the isotope's tabulated quadrupole moment Q (Stone, IAEA, INDC(NDS)-0833, 2021). A site's number counts its element's sites in the structure's order.", "Spin–orbit coupling is left out, which can move the gradients at and beside Hf. In our tests it moved some heavy elements' by next to nothing, and Bi's in Bi₂Se₃ by over half.", "The gradients are those of the magnetic state, whose order, uneven filling of the orbitals or slight distortion can give a site a gradient or an asymmetry that the structure's symmetry forbids. Where it makes a site's atoms differ, the largest is given. An NQR line leaves out the hyperfine field of that order, which would split it.", "The remaining notes are on the crystal's structure and ground state.", "r²SCAN puts the magnetic metals Cr, Fe and Co too low in energy beside many of their compounds, so one that has been made can seem unstable, most of all where that element is among its competing phases.", "r²SCAN can give a metal moments that are too large, or that the real one lacks, and can choose the wrong order."], "caution": "Some of these results are doubtful; see the notes after them.", "structure": {"cell": {"a": 9.552, "b": 3.851, "c": 9.203, "beta": 119.13}, "sites": [["Hf", "4i", 0.0055, 0, 0.1783], ["Nb", "4i", 0.1873, 0, 0.5972], ["Co", "4i", 0.2788, 0, 0.1285], ["Si", "4i", 0.3528, 0, 0.9248], ["Si", "4i", 0.4827, 0, 0.6187]], "relaxed_in": "r²SCAN", "starting_structure": "a calculated one from the Open Quantum Materials Database"}, "values": {"sites": {"Hf": {"Vzz_1e21_V_per_m2": 6.19, "asymmetry": 0.82, "isotope": "177Hf", "quadrupole_coupling_size_MHz": 504, "highest_NQR_line_MHz": 100}, "Nb": {"Vzz_1e21_V_per_m2": -5.86, "asymmetry": 0.94, "Vzz_axis": "at 42° to its shortest bond (to Si)", "isotope": "93Nb", "quadrupole_coupling_size_MHz": 45.3, "highest_NQR_line_MHz": 6.98}, "Co": {"Vzz_1e21_V_per_m2": 5.16, "asymmetry": 0.65, "isotope": "59Co", "quadrupole_coupling_size_MHz": 52.4, "highest_NQR_line_MHz": 10.7}, "Si1": {"Vzz_1e21_V_per_m2": 2.47, "asymmetry": 0.88}, "Si2": {"Vzz_1e21_V_per_m2": 1.96, "asymmetry": 0.29}}}, "ground_state": {"method": "r²SCAN", "program": "dft", "energy_above_hull_meV_per_atom": 27, "magnetic_order": "antiferromagnetic"}, "notes_on_the_results": {"notes": ["By Löwdin's projections, Nb's d orbitals hold 4.40 electrons, and dxy + dx²−y² − (dxz + dyz)/2 − dz² is −0.15, with z along the axis of Vzz. These counts move charge from anions to cations, so they compare only between sites with like neighbours, and to about 0.03 electron. A positive imbalance makes Vzz more positive, but uneven p orbitals, which aren't counted, often outweigh it.", "At Hf, Co, Si1 and Si2, a coarser mesh of k-points may change the gradient by up to a quarter, or by 0.04 × 10²¹ V/m² where it is small.", "Where the asymmetry is near 1, Vzz's sign and axis say little."]}, "run_times": {"this_property": ["r²SCAN single point with electric field gradients, 2 runs (20 atoms, spin-polarised): 2.7 min (320 k-points) and 5.5 min (640 k-points) on 16 vCPUs (AMD EPYC).", "r²SCAN single point (20 atoms, 320 k-points, spin-polarised): 3.0 min on 16 vCPUs (AMD EPYC).", "Together these used 3.0 vCPU-hours."]}}